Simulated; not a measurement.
{"formula": "BiAlAsO6", "space_group": "P-31c", "property": "band gap", "method": {"name": "HSE06, without phonons or spin–orbit coupling, but for the values that name the coupling", "program": "dft", "known_error": "In our tests HSE06 closed several narrow gaps, of up to 0.3 eV, and an optical one of 0.75 eV. A zero can also be false where the real crystal has a lower symmetry."}, "notes": ["The calculation keeps the crystal's symmetry, so it could miss a gap that needs orbitals or charges to order, or atoms to pair."], "caution": "The crystal's structure or ground state is in some doubt; see the notes after the results.", "values": {"band_gap_eV": 0.0, "band_gap_with_spin_orbit_eV": 0.0}, "structure": {"cell": {"a": 4.932, "c": 9.418}, "sites": [["Bi", "2b", 0, 0, 0], ["Al", "2c", "1/3", "2/3", 0.25], ["As", "2d", "2/3", "1/3", 0.25], ["O", "12i", 0.0086, 0.3755, 0.6428]], "relaxed_in": "r²SCAN", "starting_structure": "a calculated one from the Alexandria database"}, "ground_state": {"method": "r²SCAN", "program": "dft", "energy_above_hull_meV_per_atom": 74, "band_gap_eV": 0.0, "band_gap_with_spin_orbit_eV": 0.0, "magnetic_order": "none"}, "notes_on_the_results": {"notes": ["The valence and conduction bands overlap, by at least 0.37 eV.", "When HSE06 is made self-consistent with spin–orbit coupling, any gap is still under 0.05 eV.", "The remaining notes are on the crystal's structure and ground state.", "By the formula's charges, its Bi has a partly filled s shell, so in the real crystal those ions may split into two valences and open a gap. In our tests BaBiO₃, SrBiO₃ and BiO₂ were metals with one Bi site, but had gaps in lower forms with two."]}, "run_times": {"this_property": ["HSE06 single point with band energies (18 atoms, 75 k-points, bands at 11 k-points): 3.3 min on 16 vCPUs (AMD EPYC).", "HSE06+SOC single point with band energies (18 atoms, 75 k-points, bands at 2 k-points): 3.8 min on 32 vCPUs (AMD EPYC).", "Together these used 2.9 vCPU-hours."]}}